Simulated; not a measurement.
{"property": "adsorption energy", "adsorbate": "HCl", "adsorbate_name": "hydrogen chloride", "adsorbate_formula": "HCl", "surface": "bare α-Al₂O₃(1-102)", "series": ["Adsorption of the hydrides of Si, P, S and Cl on bare α-Al₂O₃(1-102), changing the element", "Adsorption of the hydrogen halides on bare α-Al₂O₃(1-102), changing the halogen", "Adsorption of HCl on bare Al₂O₃, changing its form and face", "Adsorption of HCl on α-Al₂O₃(1-102), changing how the surface is ended"], "definition": "The energy of the slab with one adsorbate, less those of the relaxed clean slab and the free adsorbate, so that a negative one means binding. It has no zero-point, thermal or spin–orbit term.", "method": "Plane-wave PAW DFT, with a dipole correction and Gaussian smearing of 0.01 eV, extrapolated to none. r²SCAN+rVV10 relaxed the slabs at a cutoff of 570 eV with the Γ point. rev-vdW-DF2, RPBE-D3, HSE06-D3 and ωB97M-V are self-consistent single points on those structures, at 510 eV (570 for ωB97M-V). D3 is the dftd3 library's, with zero damping for RPBE and Becke–Johnson damping for HSE06. The free adsorbate is in a box, at Γ. The DFT code's cutoffs are the middle of a smooth edge, and its single points have its search for lower electronic states. The slab's runs have no spin, and that with the adsorbate was tested for a magnetic state.", "slab": "The slab was cut from the bulk crystal, with 3 layers of five planes, of which the lowest is held. Its back is bare and relaxed. Its cell has 90 O and 60 Al, and one adsorbate on one side, which is 0.82 per nm².", "search": "The learned potential PET-MAD with D3 proposed poses from 80 starts and 24 further moves, and a second search proposed other sites for a product. DFT took a few steps in 16 trials, and went on to relax 7. The search was for the whole molecule, and didn't look for its reactions, whose products may lie much lower. Starts were put in contact, so a barrier may lie between the gas and a structure here.", "known_errors": "Against 25 measured energies of small molecules on bare MgO, TiO₂ and ZnO, r²SCAN+rVV10 passed our check. It missed them by 0.12 eV on average (20% of their mean), always binding too strongly, and changes between like cases by 0.08 eV (23%). The other methods' errors in the energies were 9% in rev-vdW-DF2, 17% in RPBE-D3, 24% in HSE06-D3 and 19% in ωB97M-V. None of those adsorbates had Cl, so this case counts as unchecked. In 76 adsorptions of molecules on silicon and, less often, its oxide and nitride, mostly weak ones, the mean differences from our values corrected to CCSD(T) were 8% (0.05 eV) for r²SCAN+rVV10, 10% for rev-vdW-DF2, 12% for ωB97M-V, 15% for RPBE-D3 and 17% for HSE06-D3. In 70 random cases, two searches that were at least as thorough as this one differed by over 0.05 eV in five (by up to 1.2 eV, or about 50%), and in a sixth only one of them found a minimum with the molecule whole. So a lower structure is missed in a few per cent or more. In 25 cases, 1.3 to 2 times the area moved the energy by 0.02 eV on average (1%), and 0.19 at most. In 27 cases on nine crystalline faces, a slab half as thick again moved it by 0.01 eV on average (1%) and 0.08 at most, but on rutile TiO₂(110) the thickness moved it by up to 0.3 eV (12%).", "adsorption_energy_eV": {"r²SCAN+rVV10": -0.56, "rev-vdW-DF2": -0.48, "RPBE-D3": -0.43, "HSE06-D3": -0.56, "ωB97M-V": -0.56}, "agreement": "The 5 functionals agree on the sign. They span 0.13 eV, or 23% of r²SCAN+rVV10's value.", "lower_product_from_another_start": {"about": "So in r²SCAN+rVV10 the whole adsorbate is at best metastable. The barrier to this wasn't calculated and may be high, and other products may lie lower.", "binding": "It is split into Cl (bonded to the surface's Al) and H (bonded to the surface's O). Within the adsorbate 1 Cl–H bond opened.", "energy_from_the_same_zero_eV": {"r²SCAN+rVV10": -2.04, "rev-vdW-DF2": -1.87, "RPBE-D3": -1.88, "HSE06-D3": -2.05, "ωB97M-V": -2.02}}, "log10_of_the_desorption_rate_per_s": {"about": "Only an estimate, which takes the binding energy for the barrier. Its prefactor of 1e15 per second is assumed, and could be off by two or three powers of ten. Each 0.1 eV of error in the energy is about another, and r²SCAN+rVV10 mostly binds too strongly, so the true rate is probably higher, and may lie outside the range. A reaction may come first.", "150 °C": {"r²SCAN+rVV10": 8, "range_over_the_functionals": [8, 10]}, "300 °C": {"r²SCAN+rVV10": 10, "range_over_the_functionals": [10, 11]}}, "in_r²SCAN+rVV10": {"geometry": {"about": "A bond here is a distance within 0.4 Å of the sum of two covalent radii, or 0.3 Å with H.", "binding": "Its Cl is bonded to 1 Al of the surface.", "bonds_to_the_surface": {"adsorbate Cl to surface Al (which had bonds to 5 O)": {"ang": [2.55], "bond_index_ICOBI": [0.31]}}, "height_of_its_lowest_Cl_over_the_outermost_O_ang": 1.99, "its_most_changed_bonds_free_and_adsorbed_ang": {"Cl–H": [[1.278, 1.288]]}, "largest_move_in_the_slab_but_for_H_ang": {"Al": 0.08}, "shortest_distance_to_its_periodic_images_ang": 9.72}, "parts_of_the_energy_eV": {"straining_the_slab": 0.05, "straining_the_adsorbate": 0.0, "joining_the_two_in_those_shapes": -0.61}, "rVV10's_term_within_the_whole_eV": -0.15, "bader_charges_e": {"net_on_the_adsorbate's_atoms": 0.0, "at_its_closest_bonds_before_and_after": {"adsorbate Cl": [-0.29, -0.32], "surface Al (which had bonds to 5 O)": [2.58, 2.58]}}, "dipole_of_the_free_adsorbate_debye": 1.12, "shift_of_the_vacuum_level_on_adsorption_eV": -0.42, "vibrations": {"about": "Harmonic and unscaled. The slab is fixed but for atoms bonded to the adsorbate (unless 6.5 or more times as heavy as their partner), so some modes are partly the slab's. The zero-point change is with all of it fixed. The adsorbed list has only modes with over 12% of their kinetic energy on the adsorbate, so it may lack the Al–Cl stretching against the surface, in which mostly the slab's lighter atom moves. Modes against the surface are rough, and those under 100 cm⁻¹ aren't listed.", "free_per_cm": [2974], "adsorbed_per_cm": [2887, 523, 486, 439, 238, 139], "change_of_zero_point_energy_on_adsorption_eV": 0.05}, "structure": {"about": "In Å, from the slab's nearest atom, with z along the outward normal.", "cell_ang": [[10.798, 0.0, 0.0], [0.674, 11.272, 0.0], [0.0, 0.0, 26.0]], "adsorbate": ["Cl 1.00 -0.26 2.33", "H -0.11 0.16 2.84"], "nearest_atoms_of_the_slab": ["Al 0.00 0.00 0.00", "O -0.91 1.50 0.34", "O 3.28 -0.76 0.34", "O -1.39 -1.16 0.34", "O 1.62 0.81 -0.61", "O 0.85 -1.71 -0.59", "Al 3.52 1.01 -0.08", "Al 2.33 -0.86 -1.36", "Al 1.09 -3.50 -0.07", "O 1.06 3.35 0.34"]}}, "orbital_levels_from_the_vacuum_eV": {"about": "A thin slab's edges differ from a thick crystal's, and may be those of either face. An empty level within 1.2 eV of the vacuum is left out.", "r²SCAN+rVV10": {"clean_slab_over_the_whole_zone": {"highest_filled": -6.55, "lowest_empty": -1.76}, "free_adsorbate": {"highest_filled": -8.34}, "with_the_adsorbate_on_the_mesh": {"highest_filled": -6.15, "lowest_empty": -1.43, "shares_of_those_on_the_adsorbate": [0.0, 0.16]}}, "HSE06": {"clean_slab_over_the_whole_zone": {"highest_filled": -7.35, "lowest_empty": -1.57}, "free_adsorbate": {"highest_filled": -9.09}, "with_the_adsorbate_on_the_mesh": {"highest_filled": -6.95, "lowest_empty": -1.27, "shares_of_those_on_the_adsorbate": [0.0, 0.23]}}}, "runs_below": "They are those on the slab with its adsorbate, and any that ran out of memory. The references' had like inputs, and are left out with their warnings. The first steps were stopped after six on purpose, which the DFT code can call a failure.", "run_times": ["search for poses with the learned potential PET-MAD-S 1.6.0 and D3 (152 atoms): 1,203 s on 16 vCPUs (AMD EPYC).", "r²SCAN+rVV10 first steps from several poses in the DFT code, 5 runs (152 atoms): 129 to 347 s each on 8 vCPUs (AMD EPYC, Intel Xeon).", "r²SCAN+rVV10 relaxation, 5 runs (152 atoms): 53 to 177 s each on 8 vCPUs (AMD EPYC, Intel Xeon).", "relaxations with a learned potential, and not DFT (152 atoms): 24 s on one shared H100.", "r²SCAN+rVV10 forces at displaced structures, for vibrations, in the DFT code (152 atoms): 605 s on 8 vCPUs (AMD EPYC).", "r²SCAN+rVV10 single point, 3 runs (152 atoms): 111 to 232 s each on 8 vCPUs (AMD EPYC).", "rev-vdW-DF2 and RPBE single points, 2 runs (152 atoms): 39 to 52 s each on 8 vCPUs (AMD EPYC).", "HSE06 single point, 2 runs (152 atoms): 12 to 13 s each on one H200.", "ωB97M-V single point, 2 runs (152 atoms): 19 s each on one H200."]}